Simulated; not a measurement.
{"formula": "RbKSnSe3", "space_group": "P-1", "property": "electric field gradients and quadrupole couplings", "method": {"name": "r²SCAN+rVV10", "program": "dft", "known_error": "In our tests on 74 crystals, 83 quadrupole couplings of various elements lay typically 10% from the measured ones, and within 25% four times in five, though small ones can be far off."}, "notes": ["The gradients are for atoms at rest. Vzz is the tensor's principal value of largest size. A coupling is the size of eQVzz/h, for the isotope's tabulated quadrupole moment Q (Stone, IAEA, INDC(NDS)-0833, 2021). A site's number counts its element's sites in the structure's order.", "Spin–orbit coupling is left out, which can move the gradients at and beside Sn. In our tests it moved some heavy elements' by next to nothing, and Bi's in Bi₂Se₃ by over half.", "The remaining notes are on the crystal's structure and ground state.", "The gap in r²SCAN+rVV10 is typically 20 to 30% too narrow, by our tests."], "caution": "Some of these results are doubtful; see the notes after them.", "values": {"sites": {"Rb": {"Vzz_1e21_V_per_m2": -3.17, "asymmetry": 0.8, "isotope": "87Rb", "quadrupole_coupling_size_MHz": 10.2, "highest_NQR_line_MHz": 5.63}, "K": {"Vzz_1e21_V_per_m2": 0.65, "asymmetry": 0.48, "Vzz_axis": "at 67° to its shortest bond (to Se)", "isotope": "39K", "quadrupole_coupling_size_MHz": 0.946, "highest_NQR_line_MHz": 0.49}, "Sn": {"Vzz_1e21_V_per_m2": 12.0, "asymmetry": 0.98}, "Se1": {"Vzz_1e21_V_per_m2": 38.0, "asymmetry": 0.09}, "Se2": {"Vzz_1e21_V_per_m2": -30.1, "asymmetry": 0.43}, "Se3": {"Vzz_1e21_V_per_m2": 37.9, "asymmetry": 0.08}}}, "structure": {"cell": {"a": 6.997, "b": 7.727, "c": 8.654, "alpha": 75.77, "beta": 74.21, "gamma": 66.92}, "sites": [["Rb", "2i", 0.1409, 0.4703, 0.1874], ["K", "2i", 0.3999, 0.7939, 0.3864], ["Sn", "2i", 0.1487, 0.9339, 0.8072], ["Se", "2i", 0.1404, 0.1828, 0.5641], ["Se", "2i", 0.2324, 0.0429, 0.0378], ["Se", "2i", 0.3504, 0.5965, 0.7767]], "relaxed_in": "r²SCAN+rVV10", "starting_structure": "a calculated one from the Open Quantum Materials Database"}, "ground_state": {"method": "r²SCAN+rVV10", "program": "dft", "energy_above_hull_meV_per_atom": 2, "magnetic_order": "none"}, "notes_on_the_results": {"notes": ["Where the asymmetry is near 1, Vzz's sign and axis say little."]}, "run_times": {"this_property": ["r²SCAN+rVV10 single point with electric field gradients (12 atoms, 120 k-points): 18 s on 16 vCPUs (AMD EPYC)."]}}